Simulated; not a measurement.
{"formula": "K2Tl3OsO6", "space_group": "C2/m", "property": "magnetic ground state among collinear orders", "method": {"name": "r²SCAN", "program": "dft", "known_error": "On oxides and halides that come out as metals without a U in our tests, it told rightly whether a magnet has a net moment or is an antiferromagnet in 25 of 44, and gave moments to 32 of 38 that have no magnetic order. Its competing phases and elements may have used any of our builds. Put on one zero, their energies agreed within 0.13 meV per atom in nine of ten, but about one magnetic run in fifty ended in another state."}, "notes": ["The moments are spins alone, and a site's is that within a sphere whose radius is about 0.4 of its atom's shortest bond. That holds only a third to three quarters of a 4d or 5d ion's spin.", "The values with spin–orbit coupling rest on a further run, with no atom moved and the spins started along c. All the others leave it out.", "The polarisation is averaged over about 0.1 eV.", "Without a U, r²SCAN can turn an insulating oxide or halide with moments into a metal.", "The magnetic orders were compared without spin–orbit coupling, which is strong on Os, and can change which is lowest.", "r²SCAN can give a metal moments that are too large, or that the real one lacks, and can choose the wrong order."], "caution": "Some of these results are doubtful; see the notes after them.", "values": {"magnetic_order": "ferromagnetic", "kind_of_order_is_decided_in_this_method": true, "net_moment_μB_per_formula_unit": 1.0, "magnetisation_T": 0.056, "site_moments_μB": {"Os": 0.46}, "spin_polarisation_at_fermi_level_percent": 100, "whole_band_gap_of_the_insulating_spin_eV": 1.04, "with_spin_orbit": {"sizes_of_spin_moments_μB": {"Os": 0.42}, "net_spin_moment_μB_per_formula_unit": 0.93}, "without_it_on_the_same_k_points": {"sizes_of_spin_moments_μB": {"Os": 0.46}, "net_spin_moment_μB_per_formula_unit": 1.0}, "list_of_orders": [{"order": "parallel spins", "energy_meV_per_magnetic_atom": 0}, {"order": "spins opposed in none of the Os–Os pairs at 6.10 Å, all at 6.35 Å and half at 6.46 Å", "energy_meV_per_magnetic_atom": 6.4}, {"order": "spins opposed in none of the Os–Os pairs at 6.10 Å, none at 6.35 Å and half at 6.46 Å", "energy_meV_per_magnetic_atom": 10.8}, {"order": "spins opposed in none of the Os–Os pairs at 6.10 Å, none at 6.35 Å and all at 6.46 Å", "energy_meV_per_magnetic_atom": 17.2}, {"order": "spins opposed in all of the Os–Os pairs at 6.10 Å, none at 6.35 Å and none at 6.46 Å (0.3 μB on Os)", "energy_meV_per_magnetic_atom": 53}]}, "structure": {"cell": {"a": 6.355, "b": 11.257, "c": 6.104, "beta": 107.43}, "sites": [["K", "4g", 0, 0.17, 0], ["Tl", "2c", 0, 0, 0.5], ["Tl", "4h", 0, 0.3426, 0.5], ["Os", "2b", 0, 0.5, 0], ["O", "4i", 0.3262, 0, 0.2202], ["O", "8j", 0.1819, 0.3827, 0.1789]], "relaxed_in": "r²SCAN", "starting_structure": "a calculated one from the Alexandria database"}, "ground_state": {"method": "r²SCAN", "program": "dft", "energy_above_hull_meV_per_atom": 19}, "notes_on_the_results": {"notes": ["By their coarse meshes of k-points, the list's energies can be several meV off.", "This is the lowest state found from eight collinear starts. The list's distances and energies, per Os, are from rougher runs with fewer k-points, on the structure relaxed from parallel spins. With the full k-points, and relaxed only where that promised a gain, the best other state lies 5.9 meV per Os higher. The list leaves out further states, from +56 up.", "The ground state's Fermi level lies about 0.5 eV above a gap of about 0.3 eV, with 1 electron between them for every 12 atoms. It is a half-metal, with its gap in the minority spin."]}}